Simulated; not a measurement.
{"formula": "Sr4Pd3In", "space_group": "Pmm2", "property": "orbital make-up of the electronic states", "method": {"name": "r²SCAN, with Löwdin's projections of the states", "program": "our DFT code", "known_error": "In our tests on 61 crystals, our DFT code and VASP agreed within 0.05 eV on a centre and 1 point on a share nine times in ten, but another choice of orbitals often changes a share by 10 to 60% of itself, and typically moves a centre by 0.1 eV, or by 0.3 for an early metal's d and 0.7 for a metal's p."}, "notes": ["Our DFT code projects the states on free atoms' orbitals, made orthogonal by Löwdin's method, and our own script averages over energy, so counts and shares are approximate.", "A shell's centre is the mean energy of the middle 80% of its filled states, over all its element's atoms, and its marks are the means around their 10% and 90% points. Its count includes its share of the bonds, so a formally empty shell has one too.", "Energies are from the Fermi level, and states are counted down to −12 eV, or −17 for In 5s and In 5p. A shell may have gaps between its marks, so its centre is a mean and needn't be a level. Weight in a distant band can pull a mark far out, and the centre too.", "Densities of states are of both spins, and are converged to about 5%, except beside narrow peaks and in dips. Those at the Fermi level are averaged over about 0.1 eV, so beside a steep edge they take in its tail.", "The rest of the states lies in shells that aren't named, such as most elements' outer s, or in no orbital, as between the atoms. Most metals' empty p shells aren't projected on, so their neighbours' counts and shares take in part of that weight.", "The empty d shell of Sr is projected on for the shares, and not for the counts.", "The d shell of Sr is wide enough to take in part of the neighbours' states, so its weight at the Fermi level can be too high.", "These states are calculated without spin–orbit coupling, which would split In 5p."], "structure": {"cell": {"a": 4.411, "b": 4.636, "c": 11.59}, "sites": [["Sr", "1a", 0, 0, 0], ["Sr", "1b", 0, 0.5, 0.3092], ["Sr", "1c", 0.5, 0, 0.5191], ["Sr", "1d", 0.5, 0.5, 0.7766], ["Pd", "1a", 0, 0, 0.7175], ["Pd", "1b", 0, 0.5, 0.5804], ["Pd", "1c", 0.5, 0, 0.2152], ["In", "1d", 0.5, 0.5, 0.0934]], "relaxed_in": "r²SCAN", "starting_structure": "a calculated one from the Alexandria database"}, "values": {"filled_shells": {"Pd 4d": {"electrons_per_atom": 9.7, "centre_eV": -2.56, "lower_mark_eV": -3.2, "upper_mark_eV": -1.6}, "In 5s": {"electrons_per_atom": 1.6, "centre_eV": -5.51, "lower_mark_eV": -6.6, "upper_mark_eV": -1.7}, "In 5p": {"electrons_per_atom": 2.8, "centre_eV": -1.64, "lower_mark_eV": -3.3, "upper_mark_eV": -0.3}}, "states_at_the_fermi_level_per_eV_per_atom": 0.41, "mean_states_per_eV_per_atom_in_ranges_from_the_fermi_level": {"−1.5 to 0 eV": 0.54, "−0.3 to 0 eV": 0.46, "0 to 0.3 eV": 0.52, "0 to 1.5 eV": 0.64}, "shares_at_the_fermi_level_percent": {"Sr 4d": 42, "In 5p": 23, "Pd 4d": 10, "In 5s": 1, "the rest": 25}, "states_at_the_fermi_level_per_eV_per_atom_of_its_element": {"Sr 4d": 0.34, "Pd 4d": 0.11, "In 5s": 0.03, "In 5p": 0.75}}, "ground_state": {"method": "r²SCAN", "program": "our DFT code", "energy_above_hull_meV_per_atom": 54, "magnetic_order": "none"}, "notes_on_the_results": {"notes": ["Within 1.5 eV of the Fermi level the density of states, per eV and atom and averaged over about 0.1 eV, is highest (1.00) at −1.45 eV. Within 1.5 eV of the Fermi level it is lowest (0.28) at −0.75 eV."]}, "run_times": {"this_property": ["Our DFT code, r²SCAN single point with density of states, 2 runs (8 atoms, 192 k-points, 1,260-point k-mesh for the density of states): 47 to 50 s each on 16 vCPUs (AMD EPYC).", "Of these, the runs added for the analysis of the shells (methods run: r²SCAN) used 13 vCPU-minutes.", "Of these, the runs added for the analysis of the Fermi level (methods run: r²SCAN) used 13 vCPU-minutes.", "A calculation may also rest on runs that weren't added for it."]}}